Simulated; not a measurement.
{"formula": "Ca2Sc4P3O2", "space_group": "I4/mmm", "property": "orbital make-up of the electronic states", "method": {"name": "r²SCAN, with Löwdin's projections of the states", "program": "our DFT code", "known_error": "In our tests on 61 crystals, our DFT code and VASP agreed within 0.05 eV on a centre and 1 point on a share nine times in ten, but another choice of orbitals often changes a share by 10 to 60% of itself, and typically moves a centre by 0.1 eV, or by 0.3 for an early metal's d and 0.7 for a metal's p."}, "notes": ["Our DFT code projects the states on free atoms' orbitals, made orthogonal by Löwdin's method, and our own script averages over energy, so counts and shares are approximate.", "A shell's centre is the mean energy of the middle 80% of its filled states, over all its element's atoms, and its marks are the means around their 10% and 90% points. Its count includes its share of the bonds, so a formally empty shell has one too.", "What a shell has below the lowest energy that is counted, as in the 2s bands of N, O and F, is left out, so its count can be short.", "Energies are from the Fermi level, and states are counted down to −12 eV. A shell may have gaps between its marks, so its centre is a mean and needn't be a level. Weight in a distant band can pull a mark far out, and the centre too.", "Densities of states are of both spins, and are converged to about 5%, except beside narrow peaks and in dips. Those at the Fermi level are averaged over about 0.1 eV, so beside a steep edge they take in its tail.", "The rest of the states lies in shells that aren't named, such as most elements' outer s, or in no orbital, as between the atoms. Most metals' empty p shells aren't projected on, so their neighbours' counts and shares take in part of that weight.", "The empty d shell of Ca is projected on for the shares, and not for the counts.", "The d shells of Ca and Sc are wide enough to take in part of the neighbours' states, so their weight in the filled states and at the Fermi level can be too high."], "structure": {"cell": {"a": 4.216, "c": 22.104}, "sites": [["Ca", "4e", 0, 0, 0.3032], ["Sc", "8g", 0, 0.5, 0.0777], ["P", "2a", 0, 0, 0], ["P", "4e", 0, 0, 0.1679], ["O", "4e", 0, 0, 0.411]], "relaxed_in": "r²SCAN", "starting_structure": "a calculated one from the Alexandria database"}, "values": {"filled_shells": {"Sc 3d": {"electrons_per_atom": 1.8, "centre_eV": -3.37, "lower_mark_eV": -7.9, "upper_mark_eV": -0.3}, "P 3p": {"electrons_per_atom": 4.4, "centre_eV": -3.63, "lower_mark_eV": -5.0, "upper_mark_eV": -2.6}, "O 2p": {"electrons_per_atom": 5.0, "centre_eV": -6.46, "lower_mark_eV": -7.3, "upper_mark_eV": -5.4}}, "states_at_the_fermi_level_per_eV_per_atom": 0.39, "mean_states_per_eV_per_atom_in_ranges_from_the_fermi_level": {"−1.5 to 0 eV": 0.18, "−0.3 to 0 eV": 0.29, "0 to 0.3 eV": 0.61, "0 to 1.5 eV": 0.76}, "shares_at_the_fermi_level_percent": {"Sc 3d": 77, "Ca 3d": 10, "P 3p": 3, "O 2p": 2, "the rest": 7}, "states_at_the_fermi_level_per_eV_per_atom_of_its_element": {"Ca 3d": 0.22, "Sc 3d": 0.82, "P 3p": 0.049, "O 2p": 0.049}}, "ground_state": {"method": "r²SCAN", "program": "our DFT code", "energy_above_hull_meV_per_atom": 38, "magnetic_order": "none"}, "notes_on_the_results": {"notes": ["Within 1.5 eV of the Fermi level the density of states, per eV and atom and averaged over about 0.1 eV, is highest (1.10) at +1.10 eV. Unaveraged, it is under 0.002, as in a gap or a very light band, from about −1.92 to −1.27 eV."]}, "run_times": {"this_property": ["Our DFT code, r²SCAN single point with density of states, 2 runs (11 atoms, 9×9×9 k-mesh, 16×16×16 k-mesh for the density of states): 25 to 29 s each on 16 vCPUs (AMD EPYC).", "Of these, the runs added for the analysis of the shells (methods run: r²SCAN) used 6.7 vCPU-minutes.", "Of these, the runs added for the analysis of the Fermi level (methods run: r²SCAN) used 7.7 vCPU-minutes.", "A calculation may also rest on runs that weren't added for it."]}}